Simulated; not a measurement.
{"formula": "BaSrNi2P2", "space_group": "P-3m1", "property": "plasma frequency and Fermi velocity", "method": {"name": "r²SCAN", "program": "The DFT code and BoltzTraP2 26.3.1", "known_error": "In our tests on 28 metals, its plasma frequencies missed the measured ones by 13% in the median and were mostly too high, most of all in the magnets Fe and FeSn, at 1.7 and 2.6 times the measured."}, "notes": ["BoltzTraP2 interpolated the bands from 449 irreducible k-points. The sums over the Fermi surface are at 300 K, without spin–orbit coupling. The plasma frequency is Drude's, unscreened. All electrons are taken to have one mean free path λ, which isn't calculated. Correlations that make electrons heavier are left out.", "These are the figures of the magnetic order that is given, and can change much with that order."], "caution": "The crystal's structure or ground state is in some doubt; see the notes after the results.", "values": {"plasma_frequency_eV": 4.18, "rms_fermi_velocity_1e5_m_per_s": 4.49, "resistivity_times_mean_free_path_1e-16_ohm_m2": 15.1, "lowest_plasma_frequency_eV": 0.85, "highest_plasma_frequency_eV": 5.08, "resistivity_times_mean_free_path_along_best_axis_1e-16_ohm_m2": 10.3, "resistivity_times_mean_free_path_along_worst_axis_1e-16_ohm_m2": 213, "spin_polarisation_of_current_percent": -9}, "structure": {"cell": {"a": 3.937, "c": 9.345}, "sites": [["Ba", "1a", 0, 0, 0], ["Sr", "1b", 0, 0, 0.5], ["Ni", "2d", "1/3", "2/3", 0.2588], ["P", "2d", "1/3", "2/3", 0.7382]], "relaxed_in": "r²SCAN", "starting_structure": "a calculated one from the Alexandria database"}, "ground_state": {"method": "r²SCAN", "program": "dft", "energy_above_hull_meV_per_atom": 109, "magnetic_order": "ferromagnetic", "kind_of_order_is_decided_in_this_method": false}, "notes_on_the_results": {"notes": ["The plasma frequency is 5.08 eV in the ab plane and 0.85 along c, with a root mean square of 4.18.", "The resistivity times λ is 10.3 × 10⁻¹⁶ Ω m² in the ab plane and 213 along c, with a harmonic mean of 15.1.", "The mean plasma frequency is 2.82 eV for the majority spin and 3.08 eV for the minority spin, which add in squares. In these sums the two spins have 0.24 and 0.46 states per eV and atom, with root-mean-square velocities of 5.19 and 4.08 × 10⁵ m/s. With one relaxation time, the current's spin polarisation is 9%, in favour of the minority spin.", "The remaining notes are on the crystal's structure and ground state.", "The magnetic order is undecided, since the lowest states are too close to rank with confidence. DFT often gives a metal weak moments that the real one lacks, so this one's may not be real."]}, "run_times": {"this_property": ["r²SCAN single point with band energies, 5 runs (6 atoms, 882 k-points, spin-polarised): from 12 s (bands at 69 k-points) to 32 s (bands at 449 k-points) on 16 vCPUs, summing to 1.8 min.", "BoltzTraP2, band interpolation and Boltzmann transport, 3 runs (6 atoms, 10 bands): from 9 s (69 irreducible k-points) to 11 s (204 irreducible k-points) on 4 vCPUs (AMD EPYC), summing to 30 s.", "Together these used 30 vCPU-minutes."]}}